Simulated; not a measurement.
{"formula": "Bi3Te4", "space_group": "Cmmm", "property": "optical response and colour of a metal", "method": {"name": "r²SCAN+rVV10", "program": "dft", "known_error": "In our tests on 21 metals, its reflectance near 633 nm missed the measured one by 4 percentage points in the median, but by 19 to 28 in copper, TiN and AuAl₂, and in an earlier test by 38 in VN."}, "notes": ["The spectrum is that of independent particles, without local fields or spin–orbit coupling. The free electrons' damping isn't calculated, but taken as 0.1 eV. The transitions between bands are smeared by 0.1 eV, and their lifetimes, which would smooth peaks and dips, are left out.", "A reflectance is a flat surface's at normal incidence, and the colour is that of its mirror reflection in daylight. They and ε are means over polarisations. The film is free-standing and has that mean ε, and the sunlight is AM1.5G. The sphere is far smaller than the wavelength, and a value for a range is a mean over photon energy. The dip is the lowest clear local minimum from 390 to 750 nm, and its place is only rough.", "The lowest plasmon is taken as the first energy at which ε₁ rises through zero with an ε₂ under 2, or under 5 if that zero is sharp. The strongest peak of energy loss can lie far higher."], "values": {"unscreened_plasma_energy_of_free_electrons_eV": 5.29, "least_unscreened_plasma_energy_over_polarisations_eV": 5.03, "polarisation_of_plasmon_and_onset": "none, as they are those of the mean ε", "lowest_plasmon_eV": 1.01, "interband_onset_eV": null, "width_of_clear_window_above_plasmon_eV": 0.0, "reflectance_percent": {"450 nm": 64, "550 nm": 67, "633 nm": 67, "650 nm": 66}, "permittivity_at_633_nm": {"ε1": -6.4, "ε2": 39}, "dip_in_reflectance": {"wavelength_nm": 410, "reflectance_percent": 62}, "interband_ε2": {"0.5 eV": 6.3, "0.75 eV": 1.7, "1 eV": 1.2, "1.25 eV": 7.8, "1.5 eV": 37, "2 eV": 37, "3 eV": 14, "5 eV": 1.6}, "plasmonic_quality_−ε1/ε2_at_633_nm": 0.17, "colour_CIELAB": {"L*": 86, "a*": -1, "b*": 2, "C*": 2}, "sunlight_absorbed_by_an_opaque_piece_percent": 37, "daylight_through_a_10_nm_film_percent": 14, "width_of_hyperbolic_range_eV": 0.0, "absorption_of_a_small_sphere_in_water_um2_per_um3": {"400 to 700 nm": 12, "700 to 1350 nm": 4.7}, "mean_interband_ε2_from_800_to_2500_nm": 8.9}, "structure": {"cell": {"a": 9.014, "b": 12.466, "c": 4.445}, "sites": [["Bi", "2a", 0, 0, 0], ["Bi", "4f", 0.25, 0.25, 0.5], ["Te", "4h", 0.2494, 0, 0.5], ["Te", "4i", 0, 0.2547, 0]], "relaxed_in": "r²SCAN+rVV10", "starting_structure": "a calculated one from the Alexandria database"}, "ground_state": {"method": "r²SCAN+rVV10", "program": "dft", "energy_above_hull_meV_per_atom": 75, "magnetic_order": "none"}, "notes_on_the_results": {"notes": ["The free electrons' plasma energy is 5.29 eV (5.5 along a, 5.0 along b and 5.3 along c). With the transitions between bands, the lowest plasmon lies at 1.01 eV, where the mean ε₁ rises through zero and ε₂, with the free electrons' part, is 4.0. With such a loss a zero counts only if its width is under a fifth of its energy, and this one's width is 0.08 eV, which depends on the assumed damping. By axis, the lowest plasmons are: 1.06 eV along a, 0.97 eV along b and 1.00 eV along c.", "Up to 8 eV, the mean ε₂ of the transitions between bands has a local peak of 44 at 1.7 eV. It is already over 1 at 0.3 eV, the lowest energy that is looked at, so no onset is given. It is over 1 at the plasmon, so no clear window, in which it would stay under 1, opens there.", "At 633 nm, by axis, ε is −9.0 + 35i along a, 0.79 + 38i along b and −11 + 43i along c. Depending on the polarisation, it reflects 67% along a, 63% along b and 70% along c, a contrast of 6 points by the unrounded values.", "Between 0.5 and 5 eV, a small sphere of it in water absorbs with its most prominent peak at 4.97 eV, where its cross-section for each volume is 309 μm² per μm³ and ε is −3.1 + 1.5i for the polarisation that absorbs most. The sphere's plasmon needs ε₁ near −3.5 and a small ε₂.", "From 7.09 eV to 7.41 eV, ε₁ is negative for one polarisation and positive for another, and that is the widest of several such stretches. But to count as hyperbolic it has to be larger in size than ε₂ in both, and no such range is 0.05 eV wide. Within that stretch it comes nearest at 7.20 eV, where ε is 0.26 + 5.1i along a, 0.05 + 4.3i along b and −0.25 + 5.0i along c."]}, "run_times": {"this_property": ["r²SCAN+rVV10 single point with independent-particle optics (7 atoms, 240 k-points, 67 empty bands, k·p interpolation between the k-points): 53 min on 4 vCPUs (AMD EPYC)."]}}